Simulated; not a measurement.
{"formula": "Rb3Sr2CaCl9", "space_group": "P-3m1", "property": "band gap", "method": {"name": "HSE06, without phonons or spin–orbit coupling, but for the values that name the coupling", "program": "dft"}, "values": {"band_gap_eV": 6.11, "gap_type": "indirect", "valence_top_at": "A", "conduction_bottom_at": "Γ", "least_direct_gap_eV": 6.22, "least_direct_gap_at": "Γ", "band_gap_with_spin_orbit_eV": 6.09}, "structure": {"cell": {"a": 7.785, "c": 9.571}, "sites": [["Rb", "1a", 0, 0, 0], ["Rb", "2d", "1/3", "2/3", 0.3393], ["Sr", "2d", "1/3", "2/3", 0.8267], ["Ca", "1b", 0, 0, 0.5], ["Cl", "3e", 0.5, 0, 0], ["Cl", "6i", 0.1626, 0.8374, 0.6596]], "relaxed_in": "r²SCAN+rVV10", "starting_structure": "a calculated one from the Alexandria database"}, "ground_state": {"method": "r²SCAN+rVV10", "program": "dft", "energy_above_hull_meV_per_atom": 74, "band_gap_eV": 5.41, "magnetic_order": "none"}, "notes_on_the_results": {"notes": ["The gap with spin–orbit coupling is HSE06's, less the 0.02 eV that the coupling takes from the gap in r²SCAN on this structure."], "on_the_method": {"known_error": "In our tests on 19 halides to which it gave over 6 eV, HSE06 was 2 eV narrower than the measured gap on average."}}, "run_times": {"this_property": ["HSE06 single point with band energies (15 atoms, 18 k-points, bands at 3 k-points): 36 s on 16 vCPUs (Intel Xeon).", "r²SCAN single point, 2 runs (15 atoms): 13 s (18 k-points) and 28 s (100 k-points) on 4 vCPUs (Intel Xeon).", "r²SCAN single point with band energies, 2 runs (15 atoms, 18 k-points): 11 s (bands at 31 k-points) and 14 s (bands at 44 k-points) on 16 vCPUs (Intel Xeon).", "r²SCAN+SOC single point with band energies (15 atoms, 18 k-points, with a search for the band edges over many further k-points): 18 s on 16 vCPUs (Intel Xeon).", "Together these used 24 vCPU-minutes.", "Of these, the runs added for a study of the band edges with spin–orbit coupling (methods run: r²SCAN, r²SCAN+SOC) used 14 vCPU-minutes.", "A calculation may also rest on runs that weren't added for it."]}}